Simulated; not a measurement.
{"formula": "K4CuSi2O7", "space_group": "P-1", "property": "altermagnetism and spin splitting", "method": {"name": "r²SCAN+U (U = 3 eV on Cu)", "program": "dft", "known_error": "Its classing of a given order agreed with a second analysis for all 137 antiferromagnets in our tests, so it is as sure as the calculated order and structure."}, "notes": ["The remaining notes are on the crystal's structure and ground state.", "In our tests on ten oxides and oxychlorides of divalent Cu, the gap in r²SCAN with a U missed measured ones by 0.4 eV on average, and was from 1.0 too narrow to 0.4 too wide.", "r²SCAN+U can choose the wrong magnetic order, or give one to a crystal that really has none."], "values": {"is_altermagnet": false, "largest_spin_moment_within_a_sphere_μB": 0.63}, "structure": {"cell": {"a": 6.057, "b": 6.778, "c": 6.861, "alpha": 113.73, "beta": 99.8, "gamma": 106.52}, "sites": [["K", "2i", 0.1867, 0.4304, 0.7844], ["K", "2i", 0.4289, 0.9528, 0.7194], ["Cu", "1a", 0, 0, 0], ["Si", "2i", 0.2787, 0.4264, 0.2745], ["O", "1h", 0.5, 0.5, 0.5], ["O", "2i", 0.0189, 0.2641, 0.2745], ["O", "2i", 0.2858, 0.658, 0.2624], ["O", "2i", 0.3176, 0.2328, 0.0571]], "relaxed_in": "r²SCAN+U (U = 3 eV on Cu)", "starting_structure": "a calculated one from the Open Quantum Materials Database"}, "ground_state": {"method": "r²SCAN+U", "program": "dft", "energy_above_hull_meV_per_atom": 10, "magnetic_order": "antiferromagnetic"}, "notes_on_the_results": {"notes": ["In the calculated order, spins are parallel out to 6.78 Å, and opposed in all of the Cu–Cu pairs at 6.86 Å and in all at 7.40 Å. The real crystal's pattern can be another.", "It isn't an altermagnet, since a translation takes one spin's atoms to the other's, which makes the two spins' bands the same at every k-point. None of the orders that were searched is one."]}}